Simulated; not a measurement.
{"title": "The resistivity that PtAl2's own point defects add", "method": "Plane-wave PAW DFT, at 570 eV with a Fermi–Dirac smearing of 0.1 eV. In a small cell of 81 sites, r²SCAN relaxed each defect from one or more shaken starts with no symmetry, and the lowest end was searched for lower electronic and magnetic states in each functional but LAK, which is run without spin, and only where r²SCAN finds no moment. A moment that gains under 0.01 eV is dropped. That form, and up to two within 0.2 eV of it, were then relaxed with their symmetry held in a large cell of 192 sites at the crystal's own lattice, which chose between them. The resistivity is that of a lone defect in the infinite metal, to all orders in the large cell's self-consistent potential (on 4×4×4 k-points), and is averaged over its equivalent sites and orientations. One at.% is one defect for each 100 of the crystal's atoms. PBEsol, RPBE and LAK take the same structure, scaled to their own volume of the crystal. It's the cold, dilute limit, with no phonons, clusters or Kondo effect, and with no spin–orbit coupling unless that is named.", "our tests": "In our r²SCAN tests on about ten symmetric defects in six good metals, a denser mesh or a smearing of 0.04 eV changed the resistivity by at most 2%, and a cell of half the size by at most 4% (or 5% for one very weak scatterer). On 28 impurities' places, about twice as many fresh starts of the same kinds found nothing lower by more than about 0.01 eV, but other kinds of start often did. The functionals' spread is no bound on the error.", "lab check": "This method passed its lab check on elemental metals. The main method differed from the measured residual resistivities of 67 solutes and vacancies, in 12 elemental metals, by 30% on average, where our limit for passing is 35%. The 6 vacancies were off by a factor of 1.6 on average (5 too high), and the 12 solutes in cobalt by a factor of 1.6 on average (11 too low). The worst was a magnetic solute, too low by a factor of 4.9 in r²SCAN, but within a quarter in three other functionals. The main method differed from 6 less certain values, among them Ru's only two, by a factor of 2.3 on average. We found no measurement for Rh, Ir or a compound.", "host": {"formula": "PtAl2", "structure": "fluorite", "space group": "Fm-3m (225)", "a, b and c in r²SCAN, Å": [5.906, 5.906, 5.906]}, "defects": [{"defect": "Al between the sites", "the added resistivity in the dilute limit, in µΩ·cm per at.%, as a mean over directions": {"r²SCAN": 2.97, "PBEsol": 2.82, "RPBE": 2.9, "LAK": 2.96}, "the methods' range, as % of their mean": 5, "that resistivity from the small cell, in r²SCAN": {"relaxed": 2.63, "relaxed, with spin–orbit coupling": 2.97}, "the relaxed defect, in r²SCAN": {"nearest atoms' distances from it, Å (and those of their sites in the perfect crystal)": ["8 Al at 2.71 (2.56)", "6 Pt at 2.87 (2.95)"], "largest move of a host atom, Å": 0.16, "swelling of the crystal at a fixed number of sites, Å³, from the stress": 6.7, "Bader charge, e": 1.7, "host atoms' median Bader charges, e": {"Al": 2.01, "Pt": -4.06}}, "search": {"starts": 1}}, {"defect": "Pt between the sites", "the added resistivity in the dilute limit, in µΩ·cm per at.%, as a mean over directions": {"r²SCAN": 4.35, "PBEsol": 4.24, "RPBE": 4.21, "LAK": 4.44}, "the methods' range, as % of their mean": 5, "that resistivity from the small cell, in r²SCAN": {"relaxed": 4.5, "relaxed, with spin–orbit coupling": 5.81}, "the relaxed defect, in r²SCAN": {"nearest atoms' distances from it, Å (and those of their sites in the perfect crystal)": ["8 Al at 2.66 (2.56)", "6 Pt at 2.92 (2.95)"], "largest move of a host atom, Å": 0.1, "swelling of the crystal at a fixed number of sites, Å³, from the stress": 5.6, "Bader charge, e": -1.75, "host atoms' median Bader charges, e": {"Al": 2.02, "Pt": -4.03}}, "search": {"starts": 1}, "doubts": ["Some of these results are doubtful; see the notes after them."], "notes_on_the_results": {"doubts": ["Spin–orbit coupling, which these values lack, raises the small cell's by 29%."]}}, {"defect": "a vacancy on the Al site", "the added resistivity in the dilute limit, in µΩ·cm per at.%, as a mean over directions": {"r²SCAN": 6.64, "PBEsol": 6.39, "RPBE": 6.62, "LAK": 6.87}, "the methods' range, as % of their mean": 7, "that resistivity from the small cell, in r²SCAN": {"relaxed": 6.53, "with the host's atoms left on their sites": 6.89, "relaxed, with spin–orbit coupling": 7.7}, "the relaxed defect, in r²SCAN": {"nearest atoms' distances from the empty site, Å (and those of their sites in the perfect crystal)": ["4 Pt at 2.56 (2.56)", "6 Al at 2.93 (2.95)"], "largest move of a host atom, Å": 0.04, "swelling of the crystal at a fixed number of sites, Å³, from the stress": -5.2}, "search": {"starts": 1}, "doubts": ["Some of these results are doubtful; see the notes after them."], "notes_on_the_results": {"doubts": ["Spin–orbit coupling, which these values lack, raises the small cell's by 18%.", "In r²SCAN, PBEsol, RPBE and LAK the program warns that the defect's disturbance fills the supercell."]}}, {"defect": "a vacancy on the Pt site", "the added resistivity in the dilute limit, in µΩ·cm per at.%, as a mean over directions": {"r²SCAN": 7.15, "PBEsol": 6.94, "RPBE": 7.0, "LAK": 7.16}, "the methods' range, as % of their mean": 3, "that resistivity from the small cell, in r²SCAN": {"relaxed": 7.05, "with the host's atoms left on their sites": 6.41, "relaxed, with spin–orbit coupling": 8.45}, "the relaxed defect, in r²SCAN": {"nearest atoms' distances from the empty site, Å (and those of their sites in the perfect crystal)": ["8 Al at 2.55 (2.56)"], "largest move of a host atom, Å": 0.04, "swelling of the crystal at a fixed number of sites, Å³, from the stress": -5.0}, "search": {"starts": 1}, "doubts": ["Some of these results are doubtful; see the notes after them."], "notes_on_the_results": {"doubts": ["Spin–orbit coupling, which these values lack, raises the small cell's by 20%."]}}, {"defect": "Al on the Pt site", "the added resistivity in the dilute limit, in µΩ·cm per at.%, as a mean over directions": {"r²SCAN": 3.97, "PBEsol": 3.87, "RPBE": 3.93, "LAK": 4.14}, "the methods' range, as % of their mean": 7, "that resistivity from the small cell, in r²SCAN": {"relaxed": 3.98, "with the host's atoms left on their sites": 5.78, "relaxed, with spin–orbit coupling": 4.66}, "the relaxed defect, in r²SCAN": {"nearest atoms' distances from it, Å (and those of their sites in the perfect crystal)": ["8 Al at 2.65 (2.56)"], "largest move of a host atom, Å": 0.09, "swelling of the crystal at a fixed number of sites, Å³, from the stress": 5.3, "Bader charge, e": -1.88, "host atoms' median Bader charges, e": {"Al": 2.01, "Pt": -4.03}}, "search": {"starts": 1}, "doubts": ["Some of these results are doubtful; see the notes after them."], "notes_on_the_results": {"doubts": ["Spin–orbit coupling, which these values lack, raises the small cell's by 17%."]}}, {"defect": "Pt on the Al site", "the added resistivity in the dilute limit, in µΩ·cm per at.%, as a mean over directions": {"r²SCAN": 7.64, "PBEsol": 7.32, "RPBE": 7.35, "LAK": 7.94}, "the methods' range, as % of their mean": 8, "that resistivity from the small cell, in r²SCAN": {"relaxed": 7.79, "with the host's atoms left on their sites": 9.7, "relaxed, with spin–orbit coupling": 9.04}, "the relaxed defect, in r²SCAN": {"nearest atoms' distances from it, Å (and those of their sites in the perfect crystal)": ["4 Pt at 2.66 (2.56)", "6 Al at 2.89 (2.95)"], "largest move of a host atom, Å": 0.1, "swelling of the crystal at a fixed number of sites, Å³, from the stress": 0.7, "Bader charge, e": -0.8, "host atoms' median Bader charges, e": {"Al": 2.01, "Pt": -4.02}}, "search": {"starts": 1}, "doubts": ["Some of these results are doubtful; see the notes after them."], "notes_on_the_results": {"doubts": ["Spin–orbit coupling, which these values lack, raises the small cell's by 16%."]}}], "off its composition": {"about": "The host's chemical potentials are those of dilute vacancies and antisites (and of any self-interstitials that were calculated) at a low temperature. An excess is held by the commonest of them, as long as that has under 2% of its sites at 400 °C. Near that limit, or near a switch, several defects share it. In our tests the given value was then up to 45% off at that limit, and up to severalfold or more at a switch. No second phase is allowed for, so a real compound may not get that far off its composition.", "energies of formation at the exact composition, eV": {"Al between the sites": {"r²SCAN": 0.55, "PBEsol": 0.4, "RPBE": 0.6}, "Pt between the sites": {"r²SCAN": 0.55, "PBEsol": 0.4, "RPBE": 0.6}, "a vacancy on the Al site": {"r²SCAN": 2.05, "PBEsol": 2.17, "RPBE": 1.78}, "a vacancy on the Pt site": {"r²SCAN": 1.86, "PBEsol": 1.64, "RPBE": 1.66}, "Al on the Pt site": {"r²SCAN": 1.4, "PBEsol": 1.22, "RPBE": 1.21}, "Pt on the Al site": {"r²SCAN": 2.59, "PBEsol": 2.57, "RPBE": 2.39}}, "an excess of Pt": {"is held by": {"r²SCAN": "Pt between the sites", "PBEsol": "Pt between the sites", "RPBE": "Pt between the sites"}, "added resistivity in the dilute limit, µΩ·cm for each at.% more Pt": {"r²SCAN": 6.52, "PBEsol": 6.36, "RPBE": 6.31}}, "the switch for Al": "As the excess grows another defect takes it over, unless a second phase forms first. In equilibrium at 400 °C, with no vibrations, the fraction of their sites that each has at that switch is about 6e-03 in RPBE. In r²SCAN and PBEsol there's none while they're dilute.", "an excess of Al, below the switch": {"is held by": {"r²SCAN": "Al between the sites", "PBEsol": "Al between the sites", "RPBE": "Al between the sites"}, "added resistivity in the dilute limit, µΩ·cm for each at.% more Al": {"r²SCAN": 8.91, "PBEsol": 8.46, "RPBE": 8.7}}, "an excess of Al, above the switch": {"is held by": {"r²SCAN": "Al between the sites", "PBEsol": "Al between the sites", "RPBE": "Al on the Pt site"}, "added resistivity in the dilute limit, µΩ·cm for each at.% more Al": {"r²SCAN": 8.91, "PBEsol": 8.46, "RPBE": 3.93}}}, "series": ["The resistivity of compounds for wiring that are off their composition", "The resistivity of self-interstitials in conductors for wiring", "The resistivity of vacancies in conductors for wiring", "The resistivity of antisites in conductors for wiring"], "structures, in r²SCAN": {"crystal": {"primitive vectors, Å": [[0.0, 2.9529, 2.9529], [2.9529, 0.0, 2.9529], [2.9529, 2.9529, 0.0]], "atoms, Å": ["Al 1.4765 1.4765 1.4765", "Al 4.4294 4.4294 4.4294", "Pt 0 0 0"], "supercell, in primitive vectors": [[4, 0, 0], [0, 4, 0], [0, 0, 4]]}, "Al between the sites": {"place in the crystal, Å": [2.953, 2.953, 2.953], "nearest atoms, from there": ["Al 0 0 0", "Al -1.566 -1.566 -1.566", "Al 1.566 1.566 1.566", "Al 1.566 1.566 -1.566", "Al -1.566 -1.566 1.566", "Al 1.566 -1.566 1.566", "Al -1.566 1.566 -1.566", "Al -1.566 1.566 1.566", "Al 1.566 -1.566 -1.566", "Pt 0 0 -2.866", "Pt 0 -2.866 0", "Pt 2.866 0 0", "Pt -2.866 0 0", "Pt 0 2.866 0", "Pt 0 0 2.866"]}, "Pt between the sites": {"place in the crystal, Å": [2.953, 2.953, 2.953], "nearest atoms, from there": ["Pt 0 0 0", "Al -1.535 -1.535 -1.535", "Al 1.535 1.535 1.535", "Al 1.535 1.535 -1.535", "Al -1.535 -1.535 1.535", "Al 1.535 -1.535 1.535", "Al -1.535 1.535 -1.535", "Al -1.535 1.535 1.535", "Al 1.535 -1.535 -1.535", "Pt 0 0 -2.924", "Pt 0 -2.924 0", "Pt 2.924 0 0", "Pt -2.924 0 0", "Pt 0 2.924 0", "Pt 0 0 2.924"]}, "a vacancy on the Al site": {"place in the crystal, Å": [1.476, 1.476, 1.476], "nearest atoms, from there": ["Pt -1.478 -1.478 -1.478", "Pt 1.478 1.478 -1.478", "Pt 1.478 -1.478 1.478", "Pt -1.478 1.478 1.478", "Al 0 0 2.933", "Al 0 2.933 0", "Al -2.933 0 0", "Al 2.933 0 0", "Al 0 -2.933 0", "Al 0 0 -2.933", "Al 2.945 2.945 0.018", "Al -2.945 -2.945 0.018", "Al 2.945 0.018 2.945", "Al -0.018 -2.945 2.945", "Al -2.945 0.018 -2.945", "Al -0.018 2.945 -2.945", "Al 0.018 2.945 2.945", "Al -2.945 -0.018 2.945", "Al -2.945 2.945 -0.018", "Al 0.018 -2.945 -2.945", "Al 2.945 -0.018 -2.945", "Al 2.945 -2.945 -0.018"]}, "a vacancy on the Pt site": {"place in the crystal, Å": [0.0, 0.0, 0.0], "nearest atoms, from there": ["Al 1.475 1.475 1.475", "Al -1.475 -1.475 1.475", "Al -1.475 1.475 -1.475", "Al -1.475 1.475 1.475", "Al 1.475 -1.475 -1.475", "Al 1.475 -1.475 1.475", "Al 1.475 1.475 -1.475", "Al -1.475 -1.475 -1.475", "Pt 2.924 2.924 0", "Pt -2.924 -2.924 0", "Pt 2.924 0 2.924", "Pt 0 -2.924 2.924", "Pt -2.924 0 -2.924", "Pt 0 2.924 -2.924", "Pt 0 2.924 2.924", "Pt -2.924 0 2.924", "Pt -2.924 2.924 0", "Pt 0 -2.924 -2.924", "Pt 2.924 0 -2.924", "Pt 2.924 -2.924 0"]}, "Al on the Pt site": {"place in the crystal, Å": [0.0, 0.0, 0.0], "nearest atoms, from there": ["Al 0 0 0", "Al 1.529 1.529 1.529", "Al -1.529 -1.529 1.529", "Al -1.529 1.529 -1.529", "Al -1.529 1.529 1.529", "Al 1.529 -1.529 -1.529", "Al 1.529 -1.529 1.529", "Al 1.529 1.529 -1.529", "Al -1.529 -1.529 -1.529", "Pt 2.959 2.959 0", "Pt -2.959 -2.959 0", "Pt 2.959 0 2.959", "Pt 0 -2.959 2.959", "Pt -2.959 0 -2.959", "Pt 0 2.959 -2.959", "Pt 0 2.959 2.959", "Pt -2.959 0 2.959", "Pt -2.959 2.959 0", "Pt 0 -2.959 -2.959", "Pt 2.959 0 -2.959", "Pt 2.959 -2.959 0"]}, "Pt on the Al site": {"place in the crystal, Å": [1.476, 1.476, 1.476], "nearest atoms, from there": ["Pt 0 0 0", "Pt -1.535 -1.535 -1.535", "Pt 1.535 1.535 -1.535", "Pt 1.535 -1.535 1.535", "Pt -1.535 1.535 1.535", "Al 0 0 2.892", "Al 0 2.892 0", "Al -2.892 0 0", "Al 2.892 0 0", "Al 0 -2.892 0", "Al 0 0 -2.892", "Al 2.971 2.971 -0.005", "Al -2.971 -2.971 -0.005", "Al 2.971 -0.005 2.971", "Al 0.005 -2.971 2.971", "Al -2.971 -0.005 -2.971", "Al 0.005 2.971 -2.971", "Al -0.005 2.971 2.971", "Al -2.971 0.005 2.971", "Al -2.971 2.971 0.005", "Al -0.005 -2.971 -2.971", "Al 2.971 0.005 -2.971", "Al 2.971 -2.971 0.005"]}}, "run_times": ["r²SCAN relaxation of the perfect crystal (3 atoms): 7 s on 8 vCPUs (Intel Xeon).", "r²SCAN relaxations from several starts, without symmetry, in the DFT code, 6 runs (80 to 82 atoms): 327 to 658 s each on 16 vCPUs (AMD EPYC).", "r²SCAN search for lower electronic states in the DFT code, 6 runs (80 to 82 atoms): 251 to 333 s each on 16 vCPUs (AMD EPYC).", "PBEsol stresses of the perfect crystal, for its volume, in the DFT code (3 atoms): 12 s on 8 vCPUs (Intel Xeon).", "PBEsol search for lower electronic states in the DFT code, 6 runs (80 to 82 atoms): 108 to 167 s each on 16 vCPUs (AMD EPYC, Intel Xeon).", "RPBE stresses of the perfect crystal, for its volume, in the DFT code (3 atoms): 12 s on 8 vCPUs (Intel Xeon).", "RPBE search for lower electronic states in the DFT code, 6 runs (80 to 82 atoms): 114 to 215 s each on 16 vCPUs (AMD EPYC, Intel Xeon).", "r²SCAN relaxation, 6 runs (191 to 193 atoms): 65 to 112 s each on 16 vCPUs (AMD EPYC, Intel Xeon).", "r²SCAN residual resistivity in the DFT code, 16 runs (80 to 193 atoms): 60 to 493 s each on 16 vCPUs (AMD EPYC, Intel Xeon).", "PBEsol residual resistivity in the DFT code, 6 runs (191 to 193 atoms): 211 to 442 s each on 16 vCPUs (AMD EPYC).", "RPBE residual resistivity in the DFT code, 6 runs (191 to 193 atoms): 212 to 482 s each on 16 vCPUs (AMD EPYC, Intel Xeon).", "LAK stresses of the perfect crystal, for its volume, in the DFT code (3 atoms): 10 s on 8 vCPUs (AMD EPYC).", "LAK residual resistivity in the DFT code, 6 runs (191 to 193 atoms): 232 to 434 s each on 16 vCPUs (AMD EPYC).", "r²SCAN+SOC residual resistivity in the DFT code, 6 runs (80 to 82 atoms): 374 to 534 s each on 16 vCPUs (AMD EPYC).", "r²SCAN single point on the perfect supercell in the DFT code, 2 runs (81 to 192 atoms): 12 to 38 s each on 16 vCPUs (AMD EPYC).", "PBEsol single point on the perfect supercell in the DFT code (192 atoms): 31 s on 16 vCPUs (AMD EPYC).", "RPBE single point on the perfect supercell in the DFT code (192 atoms): 28 s on 16 vCPUs (AMD EPYC).", "r²SCAN stresses of the perfect crystal, for its volume, in the DFT code (3 atoms): 10 s on 8 vCPUs (AMD EPYC)."]}